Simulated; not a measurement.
{"formula": "CsKNi(CN)4", "space_group": "C2/c", "property": "electric field gradients and quadrupole couplings", "method": {"name": "r²SCAN", "program": "our DFT code", "known_error": "In our tests on 74 crystals, 83 quadrupole couplings of various elements lay typically 10% from the measured ones, and within 25% four times in five, though small ones can be far off."}, "notes": ["The gradients are for atoms at rest. Vzz is the tensor's principal value of largest size. A coupling is the size of eQVzz/h, for the isotope's tabulated quadrupole moment Q (Stone, IAEA, INDC(NDS)-0833, 2021). A site's number counts its element's sites in the structure's order.", "The gradient at Ni is less sure than the known error says. In our repeats of gradients over 0.3 × 10²¹ V/m² that passed our other checks, our DFT code's and VASP's sizes differed by over a quarter at 17 of 48 sites of Ni and 12 of 44 of Ir, against 4% of all others.", "The remaining notes are on the crystal's structure and ground state.", "The gap in r²SCAN is typically 20 to 30% too narrow, by our tests."], "structure": {"cell": {"a": 10.089, "b": 13.838, "c": 7.355, "beta": 123.52}, "sites": [["Cs", "4e", 0, 0.126, 0.25], ["K", "4e", 0, 0.4879, 0.25], ["Ni", "4c", 0.25, 0.25, 0], ["C", "8f", 0.1609, 0.305, 0.7302], ["C", "8f", 0.2299, 0.1318, 0.8731], ["N", "8f", 0.1067, 0.3393, 0.5584], ["N", "8f", 0.2213, 0.0583, 0.7898]], "relaxed_in": "r²SCAN", "starting_structure": "a calculated one from the Open Quantum Materials Database"}, "values": {"sites": {"Cs": {"Vzz_1e21_V_per_m2": 4.15, "asymmetry": 0.55, "isotope": "133Cs", "quadrupole_coupling_size_MHz": 0.344, "highest_NQR_line_MHz": 0.071}, "K": {"Vzz_1e21_V_per_m2": 1.14, "asymmetry": 0.71, "isotope": "39K", "quadrupole_coupling_size_MHz": 1.67, "highest_NQR_line_MHz": 0.9}, "Ni": {"Vzz_1e21_V_per_m2": -4.81, "asymmetry": 0.09, "isotope": "61Ni", "quadrupole_coupling_size_MHz": 18.8, "highest_NQR_line_MHz": 9.43}, "C1": {"Vzz_1e21_V_per_m2": -5.69, "asymmetry": 0.1}, "C2": {"Vzz_1e21_V_per_m2": -5.77, "asymmetry": 0.06}, "N1": {"Vzz_1e21_V_per_m2": -7.81, "asymmetry": 0.2, "Vzz_axis": "towards a neighbouring C", "isotope": "14N", "quadrupole_coupling_size_MHz": 3.86, "highest_NQR_line_MHz": 3.09}, "N2": {"Vzz_1e21_V_per_m2": -7.68, "asymmetry": 0.14, "Vzz_axis": "towards a neighbouring C", "isotope": "14N", "quadrupole_coupling_size_MHz": 3.79, "highest_NQR_line_MHz": 2.98}}}, "ground_state": {"method": "r²SCAN", "program": "our DFT code", "energy_above_hull_meV_per_atom": 63, "magnetic_order": "none"}, "notes_on_the_results": {"notes": ["By Löwdin's projections, N1's p orbital along the axis of Vzz holds 1.48 electrons, and the two across it 1.17 each on average; N2's p orbital along the axis of Vzz holds 1.47 electrons, and the two across it 1.17 each on average. These counts move charge from anions to cations, so they compare only between sites with like neighbours, and to about 0.03 electron. In our tests such counts followed large changes of a gradient, but not always those of about 10%.", "The remaining notes are on the crystal's structure and ground state.", "The crystal's relaxation began in space group P-1 with 22 atoms in the primitive cell, and ended within 0.03 Å of the higher symmetry of space group C2/c."]}, "run_times": {"this_property": ["Our DFT code, r²SCAN single point with electric field gradients (22 atoms, 96 k-points): 14 s on 16 vCPUs (AMD EPYC).", "Our DFT code, r²SCAN single point (22 atoms, 96 k-points): 28 s on 16 vCPUs (AMD EPYC).", "Together these used 11 vCPU-minutes."]}}